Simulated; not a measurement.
{"formula": "CoNiRhIr", "space_group": "R3m", "property": "altermagnetism and spin splitting", "method": {"name": "r²SCAN", "program": "dft", "known_error": "Its classing of a given order agreed with a second analysis for all 137 antiferromagnets in our tests, so it is as sure as the calculated order and structure."}, "notes": ["The values leave out spin–orbit coupling.", "The remaining notes are on the crystal's structure and ground state.", "r²SCAN puts the magnetic metals Cr, Fe and Co too low in energy beside many of their compounds, so one that has been made can seem unstable, most of all where that element is among its competing phases.", "r²SCAN can give a metal moments that are too large, or that the real one lacks, and can choose the wrong order."], "values": {"is_altermagnet": false, "largest_spin_moment_within_a_sphere_μB": 2.11}, "structure": {"cell": {"a": 2.642, "c": 25.021}, "sites": [["Co", "3a", 0, 0, 0], ["Ni", "3a", 0, 0, 0.2566], ["Rh", "3a", 0, 0, 0.84], ["Ir", "3a", 0, 0, 0.416]], "relaxed_in": "r²SCAN", "starting_structure": "a calculated one from the Alexandria database"}, "ground_state": {"method": "r²SCAN", "program": "dft", "energy_above_hull_meV_per_atom": 77, "magnetic_order": "antiferromagnetic"}, "notes_on_the_results": {"notes": ["In the calculated order, spins are parallel out to 6.40 Å, and opposed in all of the Co–Ni pairs at 6.42 Å and in none at 6.92 Å. The real crystal's pattern can be another.", "It isn't an altermagnet, since a translation takes one spin's atoms to the other's, which makes the two spins' bands the same at every k-point. None of the orders that were searched is one."]}}